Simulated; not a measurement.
{"formula": "AcOI", "space_group": "P4/nmm", "property": "refractive index and optical absorption", "method": {"name": "r²SCAN with spin–orbit coupling, by independent particles, with the shift that would give HSE06's gap without the coupling, and without excitons, local fields or phonons", "program": "dft", "known_error": "In our tests it missed 15 measured gaps of compounds of Tl, Pb or Bi by 0.4 eV on average, mostly too low, and eight refractive indices were 4% too high."}, "notes": ["Each transition is smeared by 0.1 eV, which limits how well an onset is placed.", "Local fields would lower the index and the absorption most for light polarised perpendicular to its layers. In our tests on four layered semiconductors, that index less the one within the layers was 0.2 to 0.6 too high, so a large birefringence may be half the real one, and a small one many times too small or of the wrong sign.", "The remaining notes are on the crystal's structure and ground state.", "The gap in r²SCAN+rVV10 is typically 20 to 30% too narrow, by our tests.", "With spin–orbit coupling a gap in r²SCAN+rVV10 is usually too narrow, so it needn't be nearer the real one than the gap without."], "structure": {"origin_choice": 2, "cell": {"a": 4.304, "c": 9.017}, "sites": [["Ac", "2c", 0.25, 0.25, 0.1374], ["O", "2a", 0.75, 0.25, 0], ["I", "2c", 0.25, 0.25, 0.6569]], "relaxed_in": "r²SCAN+rVV10", "starting_structure": "a calculated one from the Alexandria database"}, "values": {"refractive_index_at_long_wavelengths": 2.08, "electronic_permittivity": 4.34, "refractive_index_at_589_nm": 2.14, "refractive_index_at_589_nm_by_polarisation": {"across c": 2.16, "along c": 2.1}, "birefringence_at_long_wavelengths": 0.055, "birefringence_at_589_nm": 0.06, "abbe_number": 28, "onset_of_direct_absorption_at_1_per_μm_eV": 5.04, "onset_above_band_gap_eV": 0.57, "onset_of_direct_absorption_at_10_per_μm_eV": 5.53, "direct_absorption_at_589_nm_per_μm": 0, "efficiency_of_an_ideal_solar_cell_0.5_μm_thick_by_direct_absorption_percent": 0.0}, "ground_state": {"method": "r²SCAN+rVV10", "program": "dft", "energy_above_hull_meV_per_atom": 0, "magnetic_order": "none"}, "notes_on_the_results": {"notes": ["Every transition is moved up by 0.53 eV, which without the coupling would make the least direct gap 4.81 eV, as in HSE06. The coupling narrows r²SCAN's least direct gap by 0.34 eV, to 3.94 eV, which the shift makes 4.47 eV. It narrows r²SCAN's band gap by 0.34 eV, and the same change turns the 4.81 eV in HSE06 into 4.47 eV.", "Direct absorption that is under 1 per μm, but can still matter in a thick piece, begins at the least direct gap of 4.47 eV.", "Some polarisation reaches 1 per μm at 4.91 eV, and at 5.21 eV all of them do, a spread of 0.31 eV. By axis, it is first reached at 4.91 eV across c and 5.21 eV along c.", "Up to 11 eV, the mean ε₂, smoothed by 0.1 eV, has peaks of 6.2 at 6.2 eV and 8.8 at 7.7 eV.", "Without the coupling, by the same functional and shift, absorption would reach 1 per μm at 5.22 eV, which is 0.41 eV above its band gap of 4.81 eV; the spread between polarisations would be 0.34 eV; the index at 589 nm would be 2.13; the Abbe number would be 29.2; a film's efficiency would be 0.0%.", "The onsets share the error of HSE06's gap. In our tests on crystals other than halides to which it gave 4 to 6 eV, HSE06 missed 14 measured band gaps by 0.4 eV on average, nearly always too narrow, and 28 edges of absorption by as much, either way."]}, "run_times": {"this_property": ["r²SCAN single point, 2 runs (6 atoms): 12 s (64 k-points) and 14 s (216 k-points) on 4 vCPUs (Intel Xeon).", "r²SCAN single point with band energies, 2 runs (6 atoms, 64 k-points): 12 s (bands at 3 k-points) and 13 s (bands at 58 k-points) on 4 vCPUs (Intel Xeon).", "HSE06 single point with band energies (6 atoms, 36 k-points, bands at 2 k-points): 7 s on 16 vCPUs (AMD EPYC).", "r²SCAN+SOC single point with band energies (6 atoms, 64 k-points, with a search for the band edges over many further k-points): 32 s on 16 vCPUs (AMD EPYC).", "r²SCAN+SOC single point with independent-particle optics (6 atoms, 147 k-points, 18,375-point k-mesh for the optics, 110 empty bands): 43 min on 32 vCPUs (Intel Xeon).", "r²SCAN single point with independent-particle optics (6 atoms, 147 k-points, 18,375-point k-mesh for the optics, 55 empty bands): 4.4 min on 16 vCPUs (Intel Xeon).", "r²SCAN single point with independent-particle optics (6 atoms, 100 k-points, 55 empty bands, k·p interpolation between the k-points): 2.7 min on 4 vCPUs (Intel Xeon).", "Together these used 25 vCPU-hours."]}}